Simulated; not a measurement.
{"formula": "NdMnB4", "space_group": "Pbam", "property": "magnetic ground state among collinear orders", "method": {"name": "r²SCAN", "program": "our DFT code", "known_error": "On metals of V to Ni other than oxides and halides in our tests, it told rightly whether a magnet has a net moment or is an antiferromagnet in 82 of 96, made strong magnets' net moments 14% too large on average, and gave moments to 13 of 22 that have no magnetic order. Its competing phases and elements may have used one too. Put on one zero, their energies agreed within 0.13 meV per atom in nine of ten, but about one magnetic run in fifty ended in another state."}, "notes": ["The moments are spins alone, and a site's is that within a sphere whose radius is about 0.4 of its atom's shortest bond.", "A label such as B2 counts that element's sites, in the structure's order.", "Nd is calculated as trivalent, with its 4f electrons held in the core, so their moment and levels are left out. Its PAW file is pslibrary's, regenerated with an added f projector that was set by agreement with VASP.", "r²SCAN can give a metal moments that are too large, or that the real one lacks, and can choose the wrong order."], "caution": "Some of these results are doubtful; see the notes after them.", "structure": {"cell": {"a": 6.058, "b": 11.755, "c": 3.536}, "sites": [["Nd", "4g", 0.1253, 0.1513, 0], ["Mn", "4g", 0.1314, 0.4147, 0], ["B", "4h", 0.0222, 0.688, 0.5], ["B", "4h", 0.111, 0.5455, 0.5], ["B", "4h", 0.1411, 0.9669, 0.5], ["B", "4h", 0.2198, 0.8168, 0.5]], "relaxed_in": "r²SCAN", "starting_structure": "a calculated one from the Materials Project"}, "values": {"magnetic_order_without_4f_moments": "antiferromagnetic", "kind_of_order_is_decided_in_this_method": true, "net_moment_without_4f_moments_μB_per_formula_unit": 0.0, "site_moments_without_4f_moments_μB": {"Mn": [2.55, -2.55, 2.49, -2.49], "B2": [0.04, -0.04], "B3": [0.03, -0.03], "B4": [0.04, -0.04]}, "list_of_orders": [{"order": "the ground state's order (spins opposed in none of the Mn–Mn pairs at 2.54 Å, none at 3.51 Å, 2/3 at 4.92 Å and 7/10 at 6.05 Å)", "energy_meV_per_magnetic_atom": -30}, {"order": "spins opposed in none of the Mn–Mn pairs at 2.54 Å, none at 3.51 Å, 2/3 at 4.92 Å and 3/5 at 6.05 Å", "energy_meV_per_magnetic_atom": -22}, {"order": "parallel spins", "energy_meV_per_magnetic_atom": 0}, {"order": "spins opposed in none of the Mn–Mn pairs at 2.54 Å, all at 3.51 Å, none at 4.92 Å and 3/5 at 6.05 Å", "energy_meV_per_magnetic_atom": 6.9}, {"order": "spins opposed in all of the Mn–Mn pairs at 2.54 Å, none at 3.51 Å, all at 4.92 Å and 3/5 at 6.05 Å", "energy_meV_per_magnetic_atom": 90}]}, "ground_state": {"method": "r²SCAN", "program": "our DFT code", "energy_above_hull_meV_per_atom": 36}, "notes_on_the_results": {"notes": ["By their coarse meshes of k-points, the list's energies can be several meV off.", "Learned potentials relaxed some other structures of this formula and put them higher, and DFT didn't calculate them, so one may still be lower.", "Spins are parallel out to 4.37 Å, and opposed in all of the Mn–Mn pairs at 4.90 Å and in half at 4.92 Å. The spins form alternating (110) layers, 1.2 to 3.1 Å apart.", "This is the lowest state found from 19 collinear starts. The list's distances and energies, per Mn, are from rougher runs with fewer k-points, on the structure relaxed from parallel spins. With the two compared states relaxed and with the full k-points, this state lies 34 meV per Mn below parallel spins. The list leaves out further states, from +47 up."]}}